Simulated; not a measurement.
{"material": "amorphous Ta₆₇Hf₁₈Si₁₅ oxide", "family": "amorphous high-κ oxides", "design": {"base": "Ta", "second": "Si", "second_percent": 15, "third": "Hf", "third_percent": 18, "fourth": null, "fourth_percent": 0, "nitrogen": 0}, "nominal_atomic_percent": {"Hf": 5.4, "O": 70.01, "Si": 4.5, "Ta": 20.09}, "method": "One cell of this glass, which learned potentials quenched from the melt and DFT then relaxed. One cell's values scatter about the glass's. Springs kept the hot anions from pairing. So fast a quench leaves more disorder than a real glass has, and the composition may really crystallise or unmix. VASP then calculated the cells in r²SCAN+rVV10 at one k-point, without spin. A cell counts as relaxed if no force is over 0.15 eV/Å. A learned potential proposes how the ions follow a strain or a field, and directions in which it slides are pinned. That can leave one cell's modulus a fifth too high. The moduli are Voigt's averages, an upper bound. Neighbours are counted within 1.32 times the cation's usual distance to its three nearest anions, and their means are over the cations. The mean bond length averages each kind of bond's median. The formation energy is from the elements' crystals and molecules, whose runs had their own cutoff and k-meshes, with no correction. The electrons' responses are plain r²SCAN's. The spectrum is of independent electrons on a finer mesh, with the empty bands raised by HSE06's shift. Tauc's line is fitted where α is 30,000 to 200,000 per cm, and no gap is given where it ends well below the cells' lowest transitions. The index is at 633 nm, from ε∞ in a finite field, with that spectrum's dispersion.", "check_against_measurements": {"summary": "Against measurements on dense films and bulk glasses of oxides and oxynitrides, this method's mean error, and its root-mean-square error in a change, were: density 1% low and 5% (45 cases); Young's modulus 18% low and 21% (29 cases); index 1% high and 3% (34 cases); dielectric constant κ 3% low and 37% (76 cases); Tauc gap 13% low and 23% (31 cases, and 1 with no value). Over amorphous materials of all sorts, they were 1% high and 2% for 50 bond lengths, and 1% high and 13% for 53 coordination numbers. No formation energy or thermal conductivity was compared.", "properties": {"density": {"bar": "met", "least_change_taken_as_resolved": "12%"}, "Young's modulus": {"bar": "missed, with an error in a change of 21% (23% among films), against a bar of 11% and 64% for predicting no change", "least_change_taken_as_resolved": "26%"}, "refractive index": {"bar": "missed, with an error in a change of 4.1% among films, against a bar of 3.5% and 19% for predicting no change", "least_change_taken_as_resolved": "7%"}, "dielectric constant κ": {"bar": "missed, with an error in a change of 37% (45% among films), against a bar of 15% and 90% for predicting no change", "least_change_taken_as_resolved": "57%"}, "Tauc gap": {"bar": "missed, with an error in a change of 23%, against a bar of 9% and 39% for predicting no change", "least_change_taken_as_resolved": "26%"}, "mean bond length": {"bar": "missed, with an error in a change of 2.7% among films, against a bar of 2% and 22% for predicting no change", "least_change_taken_as_resolved": "4%"}, "mean coordination number": {"bar": "missed, with an error in a change of 13% (15% among films), against a bar of 10% and 69% for predicting no change", "least_change_taken_as_resolved": "17%"}}}, "atoms_in_the_cell": {"Hf": 5, "O": 70, "Si": 5, "Ta": 20}, "density_g_per_cm3": 6.854, "youngs_modulus_gpa": 91.697, "mean_coordination": 5.467, "mean_bond_length_angstrom": 1.926, "formation_energy_ev_per_atom": -3.133, "static_dielectric_constant": 15.796, "refractive_index": 1.992, "tauc_gap_ev": 4.995, "bulk_modulus_gpa": 66.472, "shear_modulus_gpa": 36.099, "electronic_dielectric_constant": 3.827, "hse06_gap_between_levels_at_gamma_ev": 5.079, "failures": [], "structure_from_the_learned_potential": {"cubic_cell_side_angstrom": 11.226, "positions_angstrom": {"Hf": [[2.843, 4.443, 2.58], [10.874, 7.033, 1.811], [2.696, 9.51, 9.455], [7.303, 9.16, 6.584], [1.828, 9.085, 3.262]], "O": [[5.809, 3.239, 8.779], [8.216, 10.93, 7.913], [1.368, 2.783, 2.075], [3.789, 1.569, 9.444], [0.358, 9.776, 5.115], [5.066, 10.781, 1.305], [0.188, 1.389, 0.26], [3.482, 1.708, 0.897], [9.85, 6.114, 5.363], [10.626, 3.678, 6.592], [1.647, 1.325, 6.048], [7.344, 8.658, 8.546], [3.282, 5.892, 1.262], [3.049, 5.81, 3.967], [9.996, 8.745, 1.384], [2.93, 9.27, 4.836], [10.627, 5.396, 8.602], [6.332, 1.797, 3.657], [1.035, 8.473, 9.786], [7.907, 4.216, 10.478], [9.691, 7.874, 9.241], [3.539, 8.005, 8.261], [5.295, 9.798, 6.509], [3.738, 4.504, 10.096], [2.369, 10.087, 7.432], [10.169, 0.738, 6.229], [8.19, 9.474, 10.757], [3.708, 8.461, 2.204], [2.789, 3.313, 4.434], [7.528, 9.611, 2.041], [6.263, 1.376, 10.636], [9.308, 0.064, 1.267], [1.5, 7.932, 1.462], [8.294, 2.383, 8.031], [3.309, 7.743, 10.719], [4.58, 10.248, 9.798], [1.772, 5.981, 8.894], [4.77, 3.841, 2.458], [5.738, 8.422, 0.373], [6.377, 7.374, 2.941], [5.515, 10.047, 3.881], [4.085, 7.065, 5.909], [10.013, 3.607, 1.264], [10.646, 3.561, 3.763], [8.455, 2.652, 5.287], [7.606, 10.839, 5.362], [1.6, 10.932, 2.53], [9.114, 6.168, 2.511], [8.921, 1.784, 10.53], [9.044, 8.304, 4.143], [2.373, 10.902, 11.007], [0.412, 7.573, 6.951], [0.401, 7.703, 3.769], [10.227, 10.794, 10.166], [5.622, 6.655, 9.525], [3.958, 0.938, 4.97], [1.804, 3.198, 8.609], [9.318, 8.827, 6.693], [6.302, 1.377, 6.448], [0.78, 5.182, 2.274], [10.331, 5.998, 0.229], [7.813, 6.651, 0.088], [3.696, 2.956, 6.699], [1.8, 5.061, 6.294], [5.316, 4.45, 4.97], [11.002, 10.216, 7.988], [4.066, 5.24, 7.693], [7.049, 7.453, 5.646], [7.393, 4.209, 1.993], [7.765, 4.936, 4.435]], "Si": [[9.951, 0.783, 11.189], [8.799, 9.754, 1.068], [0.038, 3.734, 2.245], [3.022, 7.444, 1.069], [2.963, 2.109, 5.502]], "Ta": [[5.785, 0.454, 4.868], [8.264, 1.186, 6.556], [9.579, 4.166, 5.128], [7.407, 2.622, 9.682], [0.158, 7.176, 8.767], [3.708, 8.824, 6.477], [10.487, 7.976, 5.393], [9.31, 9.714, 8.923], [6.292, 3.7, 3.454], [4.616, 0.506, 10.928], [0.802, 4.439, 7.729], [3.917, 3.214, 8.646], [8.739, 5.049, 0.787], [0.543, 11.018, 6.497], [5.689, 9.2, 2.192], [7.792, 6.873, 3.997], [3.767, 6.223, 9.311], [3.667, 5.176, 5.634], [1.805, 0.921, 1.116], [6.877, 7.837, 10.298]]}}, "structure_relaxed_by_dft": {"cubic_cell_side_angstrom": 11.183, "positions_angstrom": {"Hf": [[2.86, 4.479, 2.576], [10.73, 7.143, 2.226], [2.49, 9.448, 9.429], [7.323, 9.147, 6.554], [1.888, 9.105, 3.324]], "O": [[5.699, 3.227, 8.678], [8.205, 10.782, 7.852], [1.398, 2.872, 1.977], [3.62, 1.584, 9.373], [0.401, 9.687, 5.148], [5.036, 10.706, 1.233], [0.177, 1.455, 0.226], [3.466, 1.683, 0.89], [9.65, 6.042, 5.195], [10.636, 3.866, 6.47], [1.645, 1.334, 5.999], [7.268, 8.573, 8.479], [3.198, 5.914, 1.196], [3.251, 5.832, 3.934], [10.023, 8.765, 1.364], [3.009, 9.231, 4.886], [10.461, 5.235, 8.812], [6.284, 1.727, 3.648], [0.817, 8.455, 9.884], [7.736, 4.29, 10.326], [9.537, 7.739, 9.184], [3.41, 7.948, 8.254], [5.336, 9.821, 6.493], [3.652, 4.465, 10.098], [2.367, 10.07, 7.397], [10.167, 0.715, 6.277], [8.237, 9.422, 10.698], [3.701, 8.458, 2.212], [2.748, 3.273, 4.316], [7.536, 9.636, 2.033], [6.155, 1.308, 10.461], [9.329, 0.101, 1.22], [1.429, 7.946, 1.577], [8.276, 2.308, 8.03], [3.217, 7.814, 10.715], [4.417, 10.168, 9.681], [1.659, 6.042, 9.087], [4.789, 3.882, 2.384], [5.802, 8.392, 0.331], [6.439, 7.345, 2.849], [5.522, 9.965, 3.863], [4.26, 7.067, 5.947], [10.138, 3.759, 1.026], [10.476, 3.409, 3.586], [8.384, 2.616, 5.282], [7.641, 10.792, 5.31], [1.614, 10.953, 2.582], [9.056, 5.962, 2.391], [8.782, 1.941, 10.628], [9.326, 8.042, 3.838], [2.285, 10.851, 10.974], [0.285, 6.949, 6.912], [0.645, 7.599, 3.947], [10.101, 10.966, 9.958], [5.567, 6.605, 9.597], [3.937, 0.948, 4.962], [1.735, 3.449, 8.367], [9.332, 8.735, 6.627], [6.293, 1.302, 6.469], [0.75, 5.246, 2.446], [10.586, 6.24, 0.291], [7.935, 6.608, 0.098], [3.677, 3.039, 6.611], [1.904, 5.136, 6.14], [5.331, 4.299, 4.964], [11.044, 10.056, 7.958], [3.993, 5.296, 7.739], [7.136, 7.48, 5.524], [7.411, 3.975, 1.859], [7.689, 4.854, 4.269]], "Si": [[9.875, 0.897, 11.102], [8.807, 9.757, 1.056], [0.066, 3.797, 2.192], [2.931, 7.479, 1.107], [2.94, 2.146, 5.448]], "Ta": [[5.737, 0.395, 4.895], [8.27, 1.139, 6.531], [9.516, 4.099, 5.017], [7.279, 2.632, 9.595], [11.073, 6.798, 9.771], [3.774, 8.791, 6.523], [10.592, 7.785, 5.55], [9.358, 9.631, 8.86], [6.254, 3.613, 3.437], [4.506, 0.458, 10.818], [0.748, 4.818, 7.63], [3.776, 3.243, 8.6], [8.609, 4.892, 0.764], [0.619, 10.956, 6.491], [5.704, 9.159, 2.15], [7.853, 6.811, 3.925], [3.7, 6.231, 9.385], [3.738, 5.194, 5.649], [1.769, 0.955, 1.129], [6.941, 7.761, 10.231]]}}, "run_times": ["melt and quench on the learned potential PET-MAD-S 1.6 (with VASP's single points, to correct its pressure), 6 runs (97 to 100 atoms): 6,033 to 11,627 s each on 4 vCPUs (AMD EPYC).", "r²SCAN+rVV10 relaxation in VASP, 6 runs (97 to 100 atoms): 352 to 1,054 s each on 16 vCPUs (AMD EPYC, Intel Xeon).", "r²SCAN response to a field in VASP, 4 runs (100 atoms): 1,323 to 2,831 s each on 16 vCPUs (AMD EPYC, Intel Xeon).", "r²SCAN response to a field in VASP (again, by damped steps, as the Born charges had missed their sum rule) (100 atoms): 3,923 s on 16 vCPUs (AMD EPYC).", "r²SCAN+rVV10 force constants in VASP, 4 runs (100 atoms): 520 to 1,128 s each on 16 vCPUs (AMD EPYC, Intel Xeon).", "r²SCAN+rVV10 elastic constants in VASP, 5 runs (97 to 100 atoms): 737 to 1,264 s each on 16 vCPUs (AMD EPYC, Intel Xeon).", "HSE06 levels in VASP, 4 runs (100 atoms): 171 to 410 s each on 16 vCPUs (AMD EPYC, Intel Xeon).", "r²SCAN optical spectrum in VASP, 4 runs (100 atoms): 590 to 968 s each on 16 vCPUs (AMD EPYC, Intel Xeon).", "r²SCAN+rVV10 elastic constants in VASP, with no result: 793 s on 16 vCPUs (AMD EPYC)."]}